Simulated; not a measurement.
{"formula": "CaScS2F", "space_group": "P4/nmm", "property": "effective masses", "method": {"name": "r²SCAN without spin–orbit coupling or phonons, as the bare bands' conductivity masses, averaged over each edge's carriers at 300 K", "program": "The DFT code and BoltzTraP2 26.3.1"}, "notes": ["A carrier's mass is the harmonic mean over directions.", "The distance to the next band is the least at one k-point, among the states within 0.1 eV of the edge.", "Values are capped at 50 mₑ. A heavier mass is only rough, and the interpolation's noise can make it far too light.", "Coordinates of k are in the reciprocal axes of the conventional cell."], "caution": "Some of these results are doubtful; see the notes after them.", "values": {"electron_mass_mₑ": 0.46, "electron_masses_by_direction_mₑ": {"in the ab plane": 0.31, "along c": "over 50"}, "electron_density_of_states_mass_mₑ": 0.98, "effective_density_of_conduction_states_at_300_K_per_cm3": 2.4e+19, "conduction_bottom_at": "Γ", "distance_to_the_next_conduction_band_eV": 0.52, "hole_mass_mₑ": 1.4, "hole_masses_by_direction_mₑ": {"in the ab plane": 0.94, "along c": 30}, "hole_density_of_states_mass_mₑ": 9.3, "effective_density_of_valence_states_at_300_K_per_cm3": 7.2e+20, "valence_top_at": "near k = (0.42, 0, 0)", "distance_to_the_next_valence_band_eV": 0.0}, "structure": {"origin_choice": 2, "cell": {"a": 3.747, "c": 13.193}, "sites": [["Ca", "2c", 0.25, 0.25, 0.1031], ["Sc", "2c", 0.25, 0.25, 0.6191], ["S", "2c", 0.25, 0.25, 0.4098], ["S", "2c", 0.25, 0.25, 0.7957], ["F", "2a", 0.75, 0.25, 0]], "relaxed_in": "r²SCAN", "starting_structure": "a calculated one from the Alexandria database"}, "ground_state": {"method": "r²SCAN", "program": "dft", "energy_above_hull_meV_per_atom": 70, "magnetic_order": "none"}, "notes_on_the_results": {"notes": ["Electrons, whose edge lies at Γ: 0.31 mₑ in the ab plane and 16000 along c, with a harmonic mean of 0.46. Their density-of-states mass, with all bands and valleys, is 0.98 mₑ. At the edge's own wavevector, the next band lies 0.53 eV higher. Among the states within 0.1 eV of the edge, that vertical distance falls to about 0.52 eV.", "The gap of these bands, 0.49 eV, is well under HSE06's with spin–orbit coupling, 1.02, so their edges may be other states than the real ones, or have other shapes.", "The remaining notes are on the crystal's structure and ground state.", "In r²SCAN, a gap as narrow as this crystal's is often half the real one, or less."], "on_the_method": {"known_error": "These bands' gap is far from HSE06's, which our tests don't cover, and a light band's mass can then be off by a factor of two or more."}}, "run_times": {"this_property": ["r²SCAN single point with band energies, 2 runs (10 atoms, 144 k-points): 9 s (bands at 2 k-points) and 11 s (bands at 44 k-points) on 4 vCPUs (AMD EPYC).", "r²SCAN single point with band energies, 5 runs (10 atoms, 144 k-points): from 8 s (bands at 149 k-points) to 17 s (bands at 320 k-points) on 16 vCPUs (AMD EPYC), summing to 55 s.", "BoltzTraP2, band interpolation and Boltzmann transport (10 atoms, 5 bands, 603 irreducible k-points): 18 s on 4 vCPUs (AMD EPYC).", "Together these used 17 vCPU-minutes."]}}